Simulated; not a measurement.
{"formula": "Cs4FeO4", "space_group": "P2_1/c", "property": "Bader charges", "method": {"name": "r²SCAN+U (U = 2.5 eV on Fe), with Bader's analysis of the density", "program": "our DFT code", "known_error": "In our tests on over 100 crystals, our DFT code's and VASP's mean charges of an element differed by 0.01 e in the median, and by about 0.3 e at most, in perchlorates, where our DFT code's match a calculation with all the electrons."}, "notes": ["A Bader charge is not an oxidation state: in a salt it's usually smaller, and in an alloy it also counts how the atoms share the space.", "Our own script averages the atoms' charges, and gives any maximum of the density on a bond between two like atoms of a non-metal or metalloid to those atoms.", "The remaining notes are on the crystal's structure and ground state.", "In our tests on oxides, the gap in r²SCAN with a U missed measured ones by 0.5 eV on average, and was about as often too wide as too narrow.", "r²SCAN+U can choose the wrong magnetic order, or give one to a crystal that really has none."], "caution": "The crystal's structure or ground state is in some doubt; see the notes after the results.", "structure": {"cell": {"a": 10.859, "b": 6.93, "c": 11.625, "beta": 98.94}, "sites": [["Cs", "4e", 0.0641, 0.0799, 0.3259], ["Cs", "4e", 0.1613, 0.619, 0.5075], ["Cs", "4e", 0.3905, 0.7087, 0.7866], ["Cs", "4e", 0.4071, 0.2353, 0.9317], ["Fe", "4e", 0.2408, 0.1309, 0.6465], ["O", "4e", 0.0936, 0.2246, 0.5785], ["O", "4e", 0.1984, 0.5012, 0.2696], ["O", "4e", 0.3363, 0.1524, 0.1648], ["O", "4e", 0.3395, 0.5368, 0.0808]], "relaxed_in": "r²SCAN+U (U = 2.5 eV on Fe)", "starting_structure": "a calculated one from the Materials Project"}, "values": {"mean_charges_e": {"Cs": 0.81, "Fe": 1.74, "O": -1.25}, "mean_basin_volumes_Å3": {"Cs": 33.9, "Fe": 9.3, "O": 17.8}}, "ground_state": {"method": "r²SCAN+U", "program": "our DFT code", "energy_above_hull_meV_per_atom": 0, "magnetic_order": "antiferromagnetic", "kind_of_order_is_decided_in_this_method": false}, "notes_on_the_results": {"notes": ["The remaining notes are on the crystal's structure and ground state.", "The magnetic order is undecided, since the lowest states are too close to rank with confidence."]}, "run_times": {"this_property": ["Our DFT code, r²SCAN+U single point with Bader charges (36 atoms, 48 k-points, spin-polarised): 2.6 min on 16 vCPUs (AMD EPYC)."]}}